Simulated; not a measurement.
{"formula": "Tl6RuF12", "space_group": "P-1", "property": "relaxed structure and formation energy", "method": {"name": "r²SCAN", "program": "our DFT code", "known_error": "On oxides and halides in our tests, it missed measured formation enthalpies by 0.07 eV per atom and volumes by 1% on average. Its competing phases and elements may have used any of our builds. Put on one zero, their energies agreed within 0.13 meV per atom in nine of ten, but about one magnetic run in fifty ended in another state."}, "notes": ["The values with spin–orbit coupling rest on a further run, with no atom moved and the spins started along c. All the others leave it out. In our tests on six compounds, our DFT code and VASP differed by 0.01 eV per atom on average in the coupling's effect on the formation energy.", "The hull is built from a list of measured and predicted phases of these elements, in the same method. Most of those were relaxed by a learned potential and then loosely by DFT, which in a few left the potential's cell as it was.", "In our tests the cohesive energies of 22 transition metals missed by 0.4 eV per atom on average, and a compound carries its elements' errors in proportion.", "Without spin–orbit coupling, which lowers free atoms of Tl, Pb, Bi and Po, the cohesive energy is too high.", "A label such as Tl1 counts that element's sites, in the structure's order.", "The formation energy is relative to hcp Tl, hcp Ru and F₂ molecules.", "Our list of phases has no other structure of this formula, so none was compared.", "The magnetic orders were compared without spin–orbit coupling, which is strong on Ru, and can change which is lowest.", "r²SCAN can choose the wrong magnetic order, or give one to a crystal that really has none."], "caution": "Some of these results are doubtful; see the notes after them.", "values": {"formation_energy_eV_per_atom": -1.98, "energy_above_hull_meV_per_atom": 43, "cohesive_energy_eV_per_atom": 3.52, "band_gap_eV": 0.85, "gap_is_direct": true, "least_direct_gap_eV": 0.85, "density_g_per_cm3": 7.03, "volume_Å3_per_atom": 19.33, "magnetic_order": "ferromagnetic", "kind_of_order_is_decided_in_this_method": false, "net_moment_μB_per_formula_unit": 2.0, "formation_energy_with_spin_orbit_eV_per_atom": -1.924, "band_gap_with_spin_orbit_eV": 0.81, "dimensions_of_bonding": 3, "is_polar": false, "nearest_neighbours_Å": {"Ru–F": 1.86, "Tl–F": 2.11}, "neighbours": {"Tl1": "7 F at 2.11 to 2.53 Å", "Tl2": "3 F (1 at 2.49, 1 at 2.50 and 1 at 2.74 Å) [TlF₃, with angles of 69, 80 and 92°; 1 more F at 3.05 Å]", "Tl3": "7 F at 2.58 to 3.06 Å", "Tl4": "3 F (1 at 2.43, 1 at 2.48 and 1 at 2.64 Å) [distorted TlF₃ trigonal pyramid; 1 more F at 3.05 Å]", "Tl5": "6 F at 2.55 to 3.03 Å [1 more F at 3.16 Å]", "Tl6": "6 F at 2.51 to 3.03 Å [1 more F at 3.31 Å]", "Ru": "6 F at 1.86 to 1.97 Å [RuF₆ octahedron, angles 82 to 98°]", "F1": "4 Tl (3 at 2.48 to 2.56 and 1 at 2.89 Å)", "F2 and F3": "4 Tl (1 at 2.11 to 2.14 and 3 at 2.58 to 2.94 Å)", "F4": "3 Tl (1 at 2.18, 1 at 2.51 and 1 at 2.73 Å)", "F5": "1 Ru at 1.97 Å and 2 Tl at 2.36 and 3.06 Å", "F6": "1 Ru at 1.96 Å and 1 Tl at 2.38 Å (Ru–F–Tl 147°)", "F7": "4 Tl (1 at 2.19 and 3 at 2.60 to 2.75 Å)", "F8": "4 Tl at 2.43 to 2.74 Å", "F9": "1 Ru at 1.86 Å", "F10": "1 Ru at 1.97 Å and 2 Tl at 2.53 and 2.68 Å", "F11 and F12": "1 Ru at 1.90 to 1.92 Å and 2 Tl at 2.80 to 3.04 Å"}, "shortest_distances_of_other_pairs_Å": {"Tl–Tl": 3.54, "Tl–Ru": 3.55}, "lowest_mixture_of_other_formulas": [{"formula": "Tl2RuF6", "space_group": "P-3m1", "share_of_atoms": 0.474, "formation_energy_eV_per_atom": -2.069, "structure_is_from": "OQMD"}, {"formula": "Tl3F5", "space_group": "Pnma", "share_of_atoms": 0.421, "formation_energy_eV_per_atom": -2.007, "structure_is_from": "Alexandria"}, {"formula": "TlF", "space_group": "Pbcm", "share_of_atoms": 0.105, "formation_energy_eV_per_atom": -1.882, "structure_is_from": "the Materials Project"}], "energy_above_that_mixture_meV_per_atom": 43}, "structure": {"cell": {"a": 6.847, "b": 7.559, "c": 14.931, "alpha": 97.63, "beta": 103.19, "gamma": 97.88}, "sites": [["Tl", "2i", 0.0609, 0.3102, 0.3316], ["Tl", "2i", 0.1508, 0.3292, 0.8334], ["Tl", "2i", 0.1713, 0.8307, 0.436], ["Tl", "2i", 0.2075, 0.8786, 0.9463], ["Tl", "2i", 0.3012, 0.4915, 0.0953], ["Tl", "2i", 0.3882, 0.3417, 0.5936], ["Ru", "2i", 0.445, 0.0869, 0.2677], ["F", "2i", 0.0048, 0.2939, 0.9695], ["F", "2i", 0.0177, 0.3686, 0.1948], ["F", "2i", 0.0377, 0.1575, 0.4405], ["F", "2i", 0.1105, 0.4717, 0.6495], ["F", "2i", 0.1586, 0.0391, 0.2729], ["F", "2i", 0.2684, 0.8671, 0.7361], ["F", "2i", 0.2766, 0.4951, 0.4487], ["F", "2i", 0.3532, 0.6023, 0.9467], ["F", "2i", 0.3639, 0.1041, 0.1416], ["F", "2i", 0.4127, 0.34, 0.3023], ["F", "2i", 0.4588, 0.8341, 0.2392], ["F", "2i", 0.4783, 0.9241, 0.6028]], "relaxed_in": "r²SCAN", "before_relaxation": {"source": "a calculated one from the Alexandria database", "space_group": "R-3", "cell": {"a": 11.472, "c": 10.848}, "sites": [["Tl", "18f", 0.0389, 0.2474, 0.639], ["Ru", "3a", 0, 0, 0], ["F", "18f", 0.0315, 0.1511, 0.8998], ["F", "18f", 0.0378, 0.2182, 0.4025]]}}, "notes_on_the_results": {"notes": ["DFT reaches this structure both by itself and after a learned potential has taken the relaxation's first steps. No distortion of lower symmetry was looked for, except any that an order of spins or orbitals brings, so the crystal may be unstable against one.", "Another state ties with parallel spins, which are shown by convention.", "The crystal's relaxation began in space group R-3 with 19 atoms in the primitive cell, and didn't keep that symmetry.", "Through its 3 to 7 F, each Tl shares edges with 3 to 6 Tl and 0 to 1 Ru, and corners with 3 to 5 Tl and 0 to 2 Ru. Through its 6 F, Ru shares edges with 2 Tl, and corners with 5 Tl.", "The magnetic order is undecided, since the lowest states are too close to rank with confidence.", "The band gap is direct, at the zone-boundary point k = (−0.5, 0.5, 0.5). Both edges of the gap belong to the minority spin. The conduction bands are as low at Γ, to within 0.01 eV. Here k is in the reciprocal axes of the conventional cell.", "Without a U, the gap in r²SCAN of a compound with moments on an open d shell can be several times too narrow."]}, "run_times": {"relaxation_and_ground_state": ["The learned potential PET-MAD, first guess at the structure, which DFT may not use (19 atoms): 22 s on 4 vCPUs (AMD EPYC).", "Our DFT code, r²SCAN single point, 3 runs (19 atoms): from 21 s (28 k-points, spin-polarised) to 21 s (100 k-points, light settings) on 4 vCPUs (Intel Xeon), summing to 63 s.", "Our DFT code, r²SCAN single point, 12 runs (spin-polarised): from 9 s (19 atoms, 54 k-points, light settings) to 2.3 min (76 atoms, 32 k-points, light settings) on 16 vCPUs (Intel Xeon), summing to 9.2 min.", "Our DFT code, r²SCAN relaxation, 10 runs (spin-polarised): from 23 s (19 atoms, 54 k-points, 7 steps) to 16 min (38 atoms, 140 k-points, 28 steps) on 16 vCPUs (Intel Xeon), summing to 78 min.", "Our DFT code, r²SCAN single point with band energies, 3 runs (38 atoms, spin-polarised): from 70 s (24 k-points, bands at 14 k-points) to 7.5 min (60 k-points, bands at 59 k-points) on 16 vCPUs (Intel Xeon), summing to 12 min.", "Our DFT code, r²SCAN+SOC single point with band energies (38 atoms, 24 k-points, bands at 14 k-points): 3.6 min on 16 vCPUs (Intel Xeon).", "Together these used 28 vCPU-hours."]}}